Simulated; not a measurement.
{"title": "Ga(CH₃)₃(g) + H* → Ga(CH₃)₂* + CH₄(g), at a surface Si atom on H-covered Si(111)", "sort": "exchange with a surface group", "process": "epitaxy on Si from the vapour, or its doping, pretreatment or contamination", "equation": "Ga(CH₃)₃(g) + H* → Ga(CH₃)₂* + CH₄(g)", "surface": "H-covered Si(111): unreconstructed. Each dangling bond bears H. The site is a surface Si atom. In the equation, * marks a group on the surface.", "molecules": ["trimethylgallium"], "series": [{"series": "exchange with a surface group, as the reaction changes (crystal: Si; face: (111); cover of the other sites: H; at a surface Si atom)", "what_changes": "the reaction", "here": "Ga(CH₃)₃(g) + H* → Ga(CH₃)₂* + CH₄(g)"}, {"series": "exchange with a surface group, as the face changes (reaction: Ga(CH₃)₃(g) + H* → Ga(CH₃)₂* + CH₄(g); crystal: Si; cover of the other sites: H; at a surface Si atom)", "what_changes": "the face", "here": "(111)"}, {"series": "exchange with a surface group, as the crystal changes (reaction: Ga(CH₃)₃(g) + H* → Ga(CH₃)₂* + CH₄(g); face: (111); cover of the other sites: H)", "what_changes": "the crystal", "here": "Si, at a surface Si atom"}], "method": {"slab": "The slab has 8 atomic layers, and was built at the bulk's r²SCAN+rVV10 lattice constants. Its lowest two layers are held, as is the underside's ending of H. The top's reconstruction and cover were chosen, and weren't tested against others. For this record DFT relaxed all but the 27 held atoms of the slab's 90 (Si₇₂H₁₈), in a periodic cell of 11.53 by 11.53 Å at 120° (1.15 nm²) that is 30 Å high.", "dft": "Plane-wave PAW DFT in our DFT code, with a cutoff of 510 eV (around which the plane waves fade out), a 2×2 mesh of k-points shifted from Γ by 0.5 and 0.5 of a step, Gaussian smearing of 0.02 eV and a dipole correction. Each gas is one molecule in a box, at the same cutoff. Structures were converged on r²SCAN+rVV10's own forces, to 0.03 eV/Å unless a doubt says otherwise, by our optimiser, in which a learned potential only chooses the next point. Each energy is then a single point with a search for lower electronic states, magnetic ones included. The values in HSE06-D3(BJ), rev-vdW-DF2, RPBE and ωB97M-V are such single points on r²SCAN+rVV10's structures, and not those methods' own minima or saddles. RPBE has no dispersion term, so can put a state that dispersion binds, as it does a large adsorbed molecule, far too high.", "search": "Paths were searched with the potential PET-MAD (PET-MAD-S 1.6, learned from r²SCAN without spin), with D3(BJ) added. From 1 choice of reacting atoms it relaxed 112 poses with the bonds half made, tried to climb from 16 of them to saddles, and drove the bonds from 10 other starts, and found 10 paths, repeats included. 2 of the lowest paths were then tried in DFT. The record gives one that runs downhill from the gas if there is one, and otherwise the lowest, preferring those without side reactions. Each saddle has a negative curvature in DFT, and was followed down on both sides. A lower path, or another reaction altogether, may exist. Any barrier between the gas and the path's start wasn't searched for in DFT.", "clusters": "A value “on a cluster” is the slab's in ωB97M-V, plus the named method's less ωB97M-V's on C3H19GaSi4, which is cut from each structure around the reacting atoms, with H on its 9 cut bonds. A gas is its own cluster. Those runs are our DFT code's, all-electron and scalar-relativistic, with the functionals in x2c-TZVPPall with added diffuse functions, and with no counterpoise correction. CCSD(T) is on restricted Hartree–Fock orbitals, with a frozen core and frozen natural orbitals, in x2c-TZVPPall, and MP2 adds the step to x2c-QZVPPall with diffuse functions, without extrapolating. Whatever the cluster leaves out, such as most of a molecule's binding by dispersion, stays the hybrid's. As a test of the cut, the change from r²SCAN+rVV10 to ωB97M-V in the barrier differs by 0.03 eV between cluster and slab, or 3% of that value.", "zero_point_terms": "They are harmonic, from the vibrations of 18 atoms at and around the reacting bonds, with all the others held. Each is for r²SCAN+rVV10's own states, and needn't suit a method whose value is between others.", "warnings": "The optimiser's points go through the program's interface for dynamics, which can warn of a trajectory's energy whenever the search jumps to an unrelated structure. A real change of electronic state at a given structure shows against its single point, and is then listed as a doubt."}, "known_errors": ["This sort of step hasn't been checked against measurements. Where 17 of our saddles' energies from the gas were set against experiments, mostly for small molecules on silicon and metals, r²SCAN+rVV10 was off by 0.38 eV on average (70% of their mean size), and too low in 16. On the same structures the error was 0.30 eV (55%) in rev-vdW-DF2, 0.28 eV (51%) in RPBE.", "In 94 random steps of this kind, a second search with two to four times the tries found a path more than 0.1 eV lower, or one with no barrier, in 6, where barriers averaged 1.0 eV. Six slower ones hadn't ended, and neither search can find a mechanism that wasn't among its routes.", "On our structures, mostly of non-metals, VASP's single points repeated 133 of r²SCAN+rVV10's barriers to 0.008 eV on average (1% of their mean size), and 159 reaction energies to 0.012 eV (1%). A finer k-mesh moved such values by under 0.01 eV on average (under 1%), and by 0.17 eV at most.", "Energies are electronic ones, extrapolated to no smearing, with no zero-point, thermal or entropy terms and no spin–orbit coupling. They hold for this slab and coverage, and the slab's size wasn't varied for this case."], "reacting_bonds": {"site_and_mechanism": "the two bonds swap partners", "bonds_to_form": ["Ga91–Si5", "C92–H89"], "bonds_to_break": ["Ga91–C92", "Si5–H89"]}, "outcome": "One saddle was found on the path.", "values": [{"quantity": "barrier", "definition": "The energy of the saddle less that of the path's start.", "eV": {"r²SCAN+rVV10": 1.11, "CCSD(T) on a cluster": 1.37, "HSE06-D3(BJ)": 1.17, "rev-vdW-DF2": 1.11, "RPBE": 1.39, "ωB97M-V": 1.44}, "agreement": "The slab's 4 methods with dispersion span 0.33 eV, or 30% of r²SCAN+rVV10's value.", "zero_point_term_to_add_eV": {"r²SCAN+rVV10": 0.0}}, {"quantity": "saddle's energy from the gas", "definition": "The energy of the saddle less that of the reactants apart. It's negative where the saddle lies below the gas's level.", "eV": {"r²SCAN+rVV10": 0.74, "CCSD(T) on a cluster": 0.95, "HSE06-D3(BJ)": 0.67, "rev-vdW-DF2": 0.74, "RPBE": 1.58, "ωB97M-V": 1.04}, "agreement": "The slab's 4 methods with dispersion agree on the sign, and span 0.37 eV, or 50% of r²SCAN+rVV10's value. RPBE, without dispersion, has the same sign as r²SCAN+rVV10.", "zero_point_term_to_add_eV": {"r²SCAN+rVV10": 0.03}}, {"quantity": "reverse barrier", "definition": "The energy of the saddle less that of the path's end.", "eV": {"r²SCAN+rVV10": 1.81, "CCSD(T) on a cluster": 2.04, "HSE06-D3(BJ)": 1.89, "rev-vdW-DF2": 1.77, "RPBE": 1.97, "ωB97M-V": 2.09}, "agreement": "The slab's 4 methods with dispersion span 0.32 eV, or 18% of r²SCAN+rVV10's value.", "zero_point_term_to_add_eV": {"r²SCAN+rVV10": -0.11}}, {"quantity": "largest rise", "definition": "Each method's own largest rise from one state to a later one, between the reactants and the products, among the states that it calculated. In r²SCAN+rVV10 it's from the path's start to the saddle.", "eV": {"r²SCAN+rVV10": 1.11, "CCSD(T) on a cluster": 1.37, "HSE06-D3(BJ)": 1.17, "rev-vdW-DF2": 1.11, "RPBE": 1.58, "ωB97M-V": 1.44}, "agreement": "The slab's 4 methods with dispersion span 0.33 eV, or 30% of r²SCAN+rVV10's value.", "zero_point_term_to_add_eV": {"r²SCAN+rVV10": 0.0}}, {"quantity": "adsorption energy", "definition": "The energy of the path's start less that of the reactants apart. It's negative where the gas binds, before it reacts. Only places near the reacting sites were searched.", "eV": {"r²SCAN+rVV10": -0.37, "CCSD(T) on a cluster": -0.42, "HSE06-D3(BJ)": -0.5, "rev-vdW-DF2": -0.38, "RPBE": 0.19, "ωB97M-V": -0.4}, "agreement": "The slab's 4 methods with dispersion agree on the sign, and span 0.13 eV, or 35% of r²SCAN+rVV10's value. RPBE, without dispersion, has the opposite sign to r²SCAN+rVV10.", "zero_point_term_to_add_eV": {"r²SCAN+rVV10": 0.03}}, {"quantity": "reaction energy", "definition": "The energy of the products apart less that of the reactants apart. It's negative where the step releases energy. The surface after was relaxed from this path's end, and may not be in its lowest form.", "eV": {"r²SCAN+rVV10": -0.92, "CCSD(T) on a cluster": -0.93, "HSE06-D3(BJ)": -1.08, "rev-vdW-DF2": -0.93, "RPBE": -0.58, "ωB97M-V": -0.88}, "agreement": "The slab's 4 methods with dispersion agree on the sign, and span 0.20 eV, or 22% of r²SCAN+rVV10's value. RPBE, without dispersion, has the same sign as r²SCAN+rVV10.", "zero_point_term_to_add_eV": {"r²SCAN+rVV10": 0.08}}, {"quantity": "reaction energy before anything leaves", "definition": "The energy of the path's end less that of the reactants apart.", "eV": {"r²SCAN+rVV10": -1.06, "CCSD(T) on a cluster": -1.08, "HSE06-D3(BJ)": -1.22, "rev-vdW-DF2": -1.04, "RPBE": -0.39, "ωB97M-V": -1.05}, "agreement": "The slab's 4 methods with dispersion agree on the sign, and span 0.18 eV, or 17% of r²SCAN+rVV10's value. RPBE, without dispersion, has the same sign as r²SCAN+rVV10.", "zero_point_term_to_add_eV": {"r²SCAN+rVV10": 0.14}}, {"quantity": "desorption energy of what leaves", "definition": "The energy of the products apart less that of the path's end. It includes the surface's relaxation afterwards, and no barrier to it was searched for.", "eV": {"r²SCAN+rVV10": 0.15, "CCSD(T) on a cluster": 0.16, "HSE06-D3(BJ)": 0.14, "rev-vdW-DF2": 0.11, "RPBE": -0.19, "ωB97M-V": 0.17}, "agreement": "The slab's 4 methods with dispersion agree on the sign, and span 0.06 eV, or 40% of r²SCAN+rVV10's value. RPBE, without dispersion, has the opposite sign to r²SCAN+rVV10.", "zero_point_term_to_add_eV": {"r²SCAN+rVV10": -0.06}}], "rate_constants": {"about": "log₁₀ of rates in s⁻¹ over one saddle at one site, by harmonic transition-state theory. Each takes its method's energies, and r²SCAN+rVV10's quantum vibrations of the atoms that the zero-point terms cover, with those under 50 cm⁻¹ raised to that. The spread is that of the methods with dispersion. It isn't the whole error, since tunnelling, other paths, anharmonic motion and the other atoms' entropy are left out. None is given where a barrier is too low for the theory, or from a molecule that the method binds by under 3kT. They haven't been checked against measurements, and aren't rates of growth or etching.", "tables": [{"of": "From the gas over the saddle. It's for a free site and an ideal gas at 1 Torr, and holds while adsorbed molecules mostly desorb again. None is given where they would mostly fill the site.", "rates": [{"celsius": 400, "log10_per_second": {"r²SCAN+rVV10": -6.1, "CCSD(T) on a cluster": -7.7, "HSE06-D3(BJ)": -5.6, "rev-vdW-DF2": -6.1, "RPBE": -12.4, "ωB97M-V": -8.3}, "spread_in_decades": 2.7}, {"celsius": 600, "log10_per_second": {"r²SCAN+rVV10": -4.7, "CCSD(T) on a cluster": -5.9, "HSE06-D3(BJ)": -4.2, "rev-vdW-DF2": -4.6, "RPBE": -9.5, "ωB97M-V": -6.3}, "spread_in_decades": 2.1}, {"celsius": 800, "log10_per_second": {"r²SCAN+rVV10": -3.7, "CCSD(T) on a cluster": -4.7, "HSE06-D3(BJ)": -3.3, "rev-vdW-DF2": -3.7, "RPBE": -7.6, "ωB97M-V": -5.1}, "spread_in_decades": 1.8}, {"celsius": 1000, "log10_per_second": {"r²SCAN+rVV10": -3.0, "CCSD(T) on a cluster": -3.8, "HSE06-D3(BJ)": -2.7, "rev-vdW-DF2": -3.0, "RPBE": -6.3, "ωB97M-V": -4.2}, "spread_in_decades": 1.5}]}, {"of": "From the path's start over the saddle. The molecule can desorb instead, so this doesn't rank gases by how readily they react.", "rates": [{"celsius": 400, "log10_per_second": {"r²SCAN+rVV10": 3.4, "CCSD(T) on a cluster": 1.4, "HSE06-D3(BJ)": 2.9, "rev-vdW-DF2": 3.3, "RPBE": null, "ωB97M-V": 0.9}, "spread_in_decades": 2.5}, {"celsius": 600, "log10_per_second": {"r²SCAN+rVV10": 5.3, "CCSD(T) on a cluster": 3.8, "HSE06-D3(BJ)": 4.9, "rev-vdW-DF2": 5.3, "RPBE": null, "ωB97M-V": 3.4}, "spread_in_decades": 1.9}, {"celsius": 800, "log10_per_second": {"r²SCAN+rVV10": 6.4, "CCSD(T) on a cluster": 5.2, "HSE06-D3(BJ)": 6.2, "rev-vdW-DF2": 6.4, "RPBE": null, "ωB97M-V": 4.9}, "spread_in_decades": 1.5}, {"celsius": 1000, "log10_per_second": {"r²SCAN+rVV10": 7.3, "CCSD(T) on a cluster": 6.2, "HSE06-D3(BJ)": 7.0, "rev-vdW-DF2": 7.3, "RPBE": null, "ωB97M-V": 6.0}, "spread_in_decades": 1.3}]}]}, "states": {"about": "All of these are r²SCAN+rVV10's, unless a key names another method. An atom's number is its place in the cell, and a bonded neighbour is any atom within about 1.3 times the sum of the covalent radii, which at a saddle can be a mere contact. Energies count from the surface before the step, with any arriving gas far away. An imaginary wavenumber is from DFT's curvature along a direction that the optimiser's model gave, so its size is a lower limit. Stiff vibrations are the harmonic ones above 1300 cm⁻¹, of the atoms around the reacting bonds alone. Bader's charges are left out where their basins were doubtful, and on a slab with covalent bonds between like atoms, where their signs can mislead. Löwdin's are on another scale, and are too positive by the electrons that their orbitals miss, as their mean shows. A slab's gap and edges are those of the whole thin slab at its k-points, surface states and underside included, so they aren't the material's own. Those points omit Γ, so they can overstate even the slab's gap, and serve only to compare states. Where a molecule has no bound empty level, its LUMO is a state of its box. The dipole is the whole cell's, and is positive where its positive end is on top.", "in_order": [{"state": "the surface before the step", "is": "a minimum", "lengths_Å": {"Si5–H89": 1.5}, "stiff_vibrations_per_cm": [2144], "bonded_neighbours_Å": {"Si5": "H89 1.50, Si14 2.35, Si18 2.35, Si17 2.35", "H89": "Si5 1.50"}, "loewdin_charges_e": {"Si5": 0.15, "H89": -0.05, "mean of all atoms": 0.04}, "gap_eV": {"r²SCAN+rVV10": 1.26, "HSE06-D3(BJ)": 1.67}, "band_edges_from_the_vacuum_eV": {"r²SCAN+rVV10": {"highest_filled": -4.99, "lowest_empty": -3.74}, "HSE06-D3(BJ)": {"highest_filled": -5.22, "lowest_empty": -3.54}}, "dipole_e_Å": 0.0}, {"state": "the arriving gas", "is": "a molecule of GaC₃H₉", "lengths_Å": {"Ga91–C92": 1.96}, "bonded_neighbours_Å": {"Ga91": "C96 1.96, C92 1.96, C100 1.96", "C92": "H94 1.09, H95 1.09, H93 1.09, Ga91 1.96"}, "loewdin_charges_e": {"Ga91": 0.96, "C92": -0.8, "mean of all atoms": 0.03}, "homo_lumo_gap_eV": {"r²SCAN+rVV10": 5.45, "HSE06-D3(BJ)": 6.18}}, {"state": "the path's start", "is": "a minimum", "energy_eV": -0.37, "lengths_Å": {"Ga91–Si5": 3.68, "C92–H89": 3.0, "Ga91–C92": 1.96, "Si5–H89": 1.51}, "bonded_neighbours_Å": {"Si5": "H89 1.51, Si18 2.35, Si14 2.35, Si17 2.35", "H89": "Si5 1.51", "Ga91": "C96 1.96, C92 1.96, C100 1.96", "C92": "H93 1.09, H95 1.09, H94 1.09, Ga91 1.96"}, "loewdin_charges_e": {"Si5": 0.2, "H89": -0.09, "Ga91": 0.86, "C92": -0.79, "mean of all atoms": 0.04}, "gap_eV": {"r²SCAN+rVV10": 1.26, "HSE06-D3(BJ)": 1.67}, "dipole_e_Å": -0.11}, {"state": "the saddle", "is": "a saddle", "energy_eV": 0.74, "lengths_Å": {"Ga91–Si5": 2.76, "C92–H89": 1.62, "Ga91–C92": 2.15, "Si5–H89": 1.85}, "angles_deg": {"C92–Ga91–Si5": 89, "H89–Si5–Ga91": 37, "Ga91–C92–H89": 51, "Si5–H89–C92": 176}, "imaginary_wavenumber_per_cm": 1098, "bonded_neighbours_Å": {"Si5": "H89 1.85, Si18 2.35, Si17 2.36, Si14 2.37, Ga91 2.76", "H89": "Ga91 1.70, Si5 1.85", "Ga91": "H89 1.70, C96 1.95, C100 1.95, C92 2.15, Si5 2.76", "C92": "H93 1.09, H95 1.09, H94 1.10, Ga91 2.15"}, "loewdin_charges_e": {"Si5": -0.01, "H89": 0.12, "Ga91": 0.72, "C92": -0.7, "mean of all atoms": 0.04}, "gap_eV": {"r²SCAN+rVV10": 1.26, "HSE06-D3(BJ)": 1.67}, "dipole_e_Å": 0.2}, {"state": "the path's end", "is": "a minimum", "energy_eV": -1.06, "lengths_Å": {"Ga91–Si5": 2.43, "C92–H89": 1.09, "Ga91–C92": 3.15, "Si5–H89": 3.7}, "bonded_neighbours_Å": {"Si5": "Si18 2.35, Si14 2.36, Si17 2.36, Ga91 2.43", "H89": "C92 1.09", "Ga91": "C100 1.96, C96 1.96, Si5 2.43", "C92": "H94 1.09, H95 1.09, H93 1.09, H89 1.09"}, "loewdin_charges_e": {"Si5": -0.05, "H89": 0.18, "Ga91": 0.66, "C92": -0.64, "mean of all atoms": 0.04}, "gap_eV": {"r²SCAN+rVV10": 1.25, "HSE06-D3(BJ)": 1.67}, "dipole_e_Å": 0.21}, {"state": "the surface after the step", "is": "a minimum", "lengths_Å": {"Ga91–Si5": 2.41}, "bonded_neighbours_Å": {"Si5": "Si18 2.35, Si14 2.35, Si17 2.35, Ga91 2.41", "Ga91": "C100 1.96, C96 1.96, Si5 2.41"}, "loewdin_charges_e": {"Si5": -0.06, "Ga91": 0.69, "mean of all atoms": 0.04}, "gap_eV": {"r²SCAN+rVV10": 1.25, "HSE06-D3(BJ)": 1.67}, "band_edges_from_the_vacuum_eV": {"r²SCAN+rVV10": {"highest_filled": -4.73, "lowest_empty": -3.48}, "HSE06-D3(BJ)": {"highest_filled": -4.98, "lowest_empty": -3.31}}, "dipole_e_Å": 0.16}, {"state": "the leaving gas", "is": "a molecule of CH₄", "lengths_Å": {"C92–H89": 1.09}, "bonded_neighbours_Å": {"H89": "C92 1.09", "C92": "H93 1.09, H95 1.09, H94 1.09, H89 1.09"}, "loewdin_charges_e": {"H89": 0.21, "C92": -0.65, "mean of all atoms": 0.04}, "homo_lumo_gap_eV": {"r²SCAN+rVV10": 9.73, "HSE06-D3(BJ)": 10.18}}]}, "structures": {"about": "Positions in Å of the reacting groups and the atoms that hold them, with the vacuum along +z. The slab is periodic in its plane, so two bonded atoms may be printed a cell apart. The minima and saddles are r²SCAN+rVV10's.", "the path's start": "Si5 1.92 5.55 17.64; Si14 1.93 3.32 16.91; Si17 -0.01 6.66 16.91; Si18 3.85 6.67 16.91; H89 1.93 5.55 19.15; Ga91 1.90 5.56 21.32; C92 2.85 3.84 21.44; H93 3.87 3.90 21.06; H94 2.90 3.54 22.49; H95 2.33 3.04 20.91; C96 -0.06 5.61 21.45; H97 -0.52 4.68 21.12; H98 -0.33 5.76 22.50; H99 -0.48 6.44 20.88; C100 2.92 7.24 21.46; H101 3.15 7.42 22.51; H102 3.86 7.19 20.92; H103 2.35 8.10 21.10", "the saddle": "Si5 1.93 5.55 17.80; Si14 1.93 3.36 16.92; Si17 0.01 6.64 16.95; Si18 3.83 6.65 16.94; H89 2.14 4.75 19.44; Ga91 1.82 6.03 20.51; C92 2.42 3.99 20.85; H93 3.49 3.86 20.75; H94 2.15 4.06 21.91; H95 1.89 3.13 20.43; C96 -0.04 6.19 21.05; H97 -0.58 5.25 20.88; H98 -0.05 6.39 22.13; H99 -0.58 7.00 20.56; C100 3.38 7.07 21.07; H101 3.63 6.73 22.08; H102 4.25 6.91 20.43; H103 3.17 8.13 21.11", "the path's end": "Si5 1.92 5.55 17.76; Si14 1.92 3.35 16.94; Si17 0.02 6.64 16.91; Si18 3.82 6.64 16.92; H89 1.99 3.19 20.61; Ga91 1.81 5.83 20.17; C92 2.66 3.08 21.46; H93 3.60 3.59 21.26; H94 2.19 3.48 22.35; H95 2.86 2.02 21.59; C96 0.13 5.50 21.13; H97 -0.37 4.59 20.80; H98 0.32 5.44 22.20; H99 -0.55 6.34 20.95; C100 3.29 6.65 21.15; H101 3.43 6.15 22.11; H102 4.23 6.66 20.61; H103 3.02 7.69 21.36"}, "run_times": ["relaxations with the learned potential PET-MAD and D3(BJ) (90 atoms): 19 s on 8 vCPUs (AMD EPYC).", "search for the step's paths with the learned potential PET-MAD and D3(BJ) (103 atoms): 781 s on 16 vCPUs (Intel Xeon).", "r²SCAN+rVV10 relaxation in our DFT code, with the learned potential PET-MAD choosing the steps, 4 runs (90 to 103 atoms): 34 to 254 s each on 16 vCPUs (AMD EPYC, Intel Xeon).", "r²SCAN+rVV10 single point in our DFT code, with a search for lower electronic states, 7 runs (90 to 103 atoms): 71 to 218 s each on 16 vCPUs (AMD EPYC, AMD EPYC 9755, Intel Xeon).", "r²SCAN+rVV10 relaxation of a molecule in our DFT code, with the learned potential PET-MAD choosing the steps, 2 runs (5 to 13 atoms): 19 to 36 s each on 8 vCPUs (AMD EPYC, Intel Xeon).", "r²SCAN+rVV10 single point of a molecule in our DFT code, with a search for lower electronic states, 2 runs (5 to 13 atoms): 30 to 46 s each on 8 vCPUs (AMD EPYC, Intel Xeon).", "r²SCAN+rVV10 search for saddles and their ends in our DFT code, with the learned potential PET-MAD choosing the steps (103 atoms): 459 s on 16 vCPUs (AMD EPYC).", "rev-vdW-DF2 single point of a molecule in our DFT code, with a search for lower electronic states, 2 runs (5 to 13 atoms): 12 to 15 s each on 8 vCPUs (AMD EPYC, AMD EPYC 9755).", "RPBE single point of a molecule in our DFT code, with a search for lower electronic states, 2 runs (5 to 13 atoms): 7 to 14 s each on 8 vCPUs (AMD EPYC, AMD EPYC 9755).", "HSE06-D3(BJ) single point of a molecule in our DFT code, with a search for lower electronic states, 2 runs (5 to 13 atoms): 13 to 25 s each on 8 vCPUs (AMD EPYC, AMD EPYC 9755).", "ωB97M-V single point of a molecule in our DFT code, with a search for lower electronic states, 2 runs (5 to 13 atoms): 48 to 55 s each on 8 vCPUs (AMD EPYC, AMD EPYC 9755).", "rev-vdW-DF2 single point in our DFT code, with a search for lower electronic states (90 atoms): 37 s on 16 vCPUs (AMD EPYC).", "RPBE single point in our DFT code, with a search for lower electronic states (90 atoms): 28 s on 16 vCPUs (AMD EPYC).", "HSE06-D3(BJ) single point in our DFT code, with a search for lower electronic states (90 atoms): 21 s on one H200.", "ωB97M-V single point in our DFT code, with a search for lower electronic states (90 atoms): 44 s on one H200.", "rev-vdW-DF2 single points on 4 structures in our DFT code, with a search for lower electronic states (103 atoms): 265 s on 16 vCPUs (Intel Xeon).", "RPBE single points on 4 structures in our DFT code, with a search for lower electronic states (103 atoms): 246 s on 16 vCPUs (Intel Xeon).", "HSE06-D3(BJ) single points on 4 structures in our DFT code, with a search for lower electronic states (103 atoms): 79 s on one H100.", "ωB97M-V single points on 4 structures in our DFT code, with a search for lower electronic states (103 atoms): 13,404 s on 16 vCPUs (Intel Xeon).", "r²SCAN+rVV10 force constants by finite differences in our DFT code, 5 runs (90 to 103 atoms): 163 to 2,691 s each on 16 vCPUs (AMD EPYC, Intel Xeon).", "r²SCAN+rVV10 force constants by finite differences in our DFT code, 2 runs (5 to 13 atoms): 74 to 217 s each on 8 vCPUs (AMD EPYC, AMD EPYC 9755).", "single points of a molecule or a capped cluster in HSE06-D3(BJ), ωB97M-V, r²SCAN+rVV10, in a triple-zeta basis, in our DFT code, 7 runs (5 to 27 atoms): 3 to 59 s each on 8 vCPUs (AMD EPYC, AMD EPYC 9755, Intel Xeon).", "CCSD(T) of a molecule or a capped cluster in a triple-zeta basis, with MP2 in a quadruple-zeta one, in our DFT code, 3 runs (5 to 14 atoms): 7 to 70 s each on 8 vCPUs (AMD EPYC, Intel Xeon).", "CCSD(T) of a molecule or a capped cluster in a triple-zeta basis, with MP2 in a quadruple-zeta one, in our DFT code, 4 runs (22 to 27 atoms): 203 to 518 s each on 16 vCPUs (AMD EPYC, Intel Xeon)."]}